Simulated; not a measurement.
{"formula": "BaMgB12", "space_group": "Fm-3m", "property": "orbital make-up of the electronic states", "method": {"name": "r²SCAN, with Löwdin's projections of the states", "program": "our DFT code", "known_error": "In our tests on 61 crystals, our DFT code and VASP agreed within 0.05 eV on a centre and 1 point on a share nine times in ten, but another choice of orbitals often changes a share by 10 to 60% of itself, and typically moves a centre by 0.1 eV, or by 0.3 for an early metal's d and 0.7 for a metal's p."}, "notes": ["Our DFT code projects the states on free atoms' orbitals, made orthogonal by Löwdin's method, and our own script averages over energy, so counts and shares are approximate.", "A shell's centre is the mean energy of the middle 80% of its filled states, over all its element's atoms, and its marks are the means around their 10% and 90% points. Its count includes its share of the bonds, so a formally empty shell has one too.", "Energies are from the valence-band top, and states are counted down to −17 eV. A shell may have gaps between its marks, so its centre is a mean and needn't be a level. Weight in a distant band can pull a mark far out, and the centre too.", "The shares of the highest filled and the lowest empty state are means over any states that are degenerate with them. Those within 0.3 eV can differ, since a flatter band nearby can outweigh that state.", "The rest of the states lies in shells that aren't named, such as most elements' outer s, or in no orbital, as between the atoms. Most metals' empty p shells aren't projected on, so their neighbours' counts and shares take in part of that weight.", "The empty d shell of Ba is projected on for the shares, and not for the counts.", "The d shell of Ba is wide enough to take in part of the neighbours' states, so its weight in the filled states can be too high.", "These states are calculated without spin–orbit coupling, which would split Ba 5p."], "caution": "The crystal's structure or ground state is in some doubt; see the notes after the results.", "structure": {"cell": {"a": 8.377}, "sites": [["Ba", "4a", 0, 0, 0], ["Mg", "4b", 0.5, 0.5, 0.5], ["B", "48g", 0.1017, 0.25, 0.25]], "relaxed_in": "r²SCAN", "starting_structure": "a calculated one from the Alexandria database"}, "values": {"filled_shells": {"Ba 5p": {"electrons_per_atom": 5.9, "centre_eV": -12.28, "lower_mark_eV": -12.9, "upper_mark_eV": -7.8}, "B 2p": {"electrons_per_atom": 2.6, "centre_eV": -4.41, "lower_mark_eV": -11.0, "upper_mark_eV": -1.4}}, "shares_within_0.3_eV_of_the_valence_band_top_percent": {"B 2p": 96, "Ba 5d": 2, "the rest": 2}, "shares_within_0.3_eV_of_the_conduction_band_bottom_percent": {"B 2p": 60, "Ba 5d": 38, "the rest": 2}, "shares_of_the_highest_filled_state_percent": {"B 2p": 99, "the rest": 1}, "shares_of_the_lowest_empty_state_percent": {"B 2p": 59, "Ba 5d": 39, "the rest": 2}}, "ground_state": {"method": "r²SCAN", "program": "our DFT code", "energy_above_hull_meV_per_atom": 79, "magnetic_order": "none"}, "notes_on_the_results": {"notes": ["The highest energy at which Ba 5p holds most of the states is −12.14 eV, and the next band begins 2.30 eV above that.", "The remaining notes are on the crystal's structure and ground state.", "In r²SCAN, a gap as narrow as this crystal's is often half the real one, or less."]}, "run_times": {"this_property": ["Our DFT code, r²SCAN single point with density of states, 2 runs (14 atoms, 6×6×6 k-mesh, 12×12×12 k-mesh for the density of states): 4 to 6 s each on 16 vCPUs.", "Of these, the runs added for the analysis of the shells (methods run: r²SCAN) used 64 vCPU-seconds.", "Of these, the runs added for the analysis of the band edges (methods run: r²SCAN) used 96 vCPU-seconds.", "A calculation may also rest on runs that weren't added for it."]}}